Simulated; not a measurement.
{"formula": "ScInSe2", "space_group": "R3m", "property": "point defect", "of": {"defect": "interstitial H"}, "method": {"name": "r²SCAN+rVV10 supercell at one k-point, searched from several starting structures in PBEsol, corrected for its size, and set against HSE06's band edges", "program": "VASP 6.6.1, with our DFT code for the band edges and the permittivity, and pydefect 0.10.1 for the correction", "known_error": "Hydrogen's levels were 0.07 eV from measured ones on average in eight semiconductors; formation energies were 0.5 eV off for Schottky and Frenkel pairs, nearly all in halides, and a like calculation of neutral oxygen vacancies was 0.8 eV off; those tests had no host whose gap r²SCAN closes."}, "notes": ["H₂ is taken as no richer than at 1000 K and 1 bar, and all else is at 0 K."], "caution": "Some of these results are doubtful; see the notes after them.", "values": {"host_band_gap_eV": 0.4, "stable_charges": [0, -1], "transition_levels": [{"charges": "0/-1", "above_valence_band_eV": 0.0, "below_conduction_band_eV": 0.39, "kind": "shallow acceptor"}], "formation_energy_with_fermi_level_at_valence_band_top_eV": {"0": 0.98, "-1": 0.98}, "formation_energy_with_fermi_level_in_mid_gap_eV": 0.78, "growth_for_these_energies": {"favours_the_defect": "most", "chemical_potentials_from_elements_at_0_K_eV": {"H": -0.71}, "in_equilibrium_with": ["H₂ gas at 1000 K and 1 bar"]}}, "structure": {"cell": {"a": 3.869, "c": 23.192}, "sites": [["Sc", "3a", 0, 0, 0], ["In", "3a", 0, 0, 0.168], ["Se", "3a", 0, 0, 0.3999], ["Se", "3a", 0, 0, 0.6007]], "relaxed_in": "r²SCAN+rVV10", "starting_structure": "a calculated one from the Alexandria database"}, "ground_state": {"method": "r²SCAN+rVV10", "program": "our DFT code", "energy_above_hull_meV_per_atom": 46, "magnetic_order": "none"}, "notes_on_the_results": {"notes": ["Charges from +1 to −1 were calculated, in a supercell of 48 atoms whose images lie 11.2 Å apart. There, at one mean-value k-point, away from Γ, VASP relaxed 13 defect structures with PBEsol, and then, with r²SCAN+rVV10, the best at each charge that the defect held. A relaxation stops, often at its first step in the second functional, once it is predicted to gain under 4 meV more in the first or 8 meV in the second, and that gain is counted. One that runs out of steps may have up to 50 meV left. The size correction (after Kumagai and Oba) uses a static permittivity of 31 to 83 by axis. That permittivity may not be converged.", "Aligned by the mean electrostatic potential, HSE06's valence-band top lies 0.08 eV below r²SCAN+rVV10's, and its conduction-band bottom 0.24 eV above r²SCAN+rVV10's, whose gap is 0.08 eV with the supercell's settings. Unless it is said below, a deep level stays put while those edges move, so its depth changes by that edge's shift.", "The level (0/−1) is shallow: no deeper state of its hole was found by a search that began in PBEsol, and a hydrogen-like model with a calculated band mass of 0.23 free-electron masses binds it by under 0.01 eV.", "At a charge of −1, it has 3 In at 2.03 to 2.11 Å.", "With the Fermi level at the valence-band top, the formation energy is 2.11 eV at a charge of +1. By these runs that charge is never stable, and in a larger cell the defect may not keep it.", "Only its likeliest places were calculated, so a lower one may have been missed. With so narrow a gap in r²SCAN the bands are far from parabolic, so the band mass is rough, and so is a shallow level's depth. Only the nearest neighbours are listed, so longer bonds may be left out.", "The remaining notes are on the crystal's structure and ground state.", "Another structure of this formula, one built by analogy with a form of TlScSe₂, in space group R-3m, lies 10 meV per atom below the crystal.", "In r²SCAN+rVV10, a gap as narrow as this crystal's is often half the real one, or less."]}, "run_times": {"this_property": ["Our DFT code, r²SCAN single point, 3 runs (4 atoms): from 7 s (100 k-points) to 36 s (2,646 k-points) on 4 vCPUs (AMD EPYC), summing to 52 s.", "Our DFT code, r²SCAN single point with band energies, 3 runs (4 atoms, 256 k-points): from 11 s (bands at 19 k-points) to 20 s (bands at 151 k-points) on 4 vCPUs (AMD EPYC), summing to 43 s.", "Our DFT code, HSE06 single point with band energies (4 atoms, 196 k-points, bands at 2 k-points): 53 s on 16 vCPUs (AMD EPYC).", "Our DFT code, r²SCAN single point with band energies (4 atoms, 256 k-points, bands at 4 k-points): 7 s on 4 vCPUs (AMD EPYC).", "Our DFT code, r²SCAN DFPT Γ-point phonons, permittivity and Born charges with their ground state (4 atoms, 256 k-points, 500-point k-mesh for the density and further k-points of its own for the field's response): 35 s on 16 vCPUs (AMD EPYC).", "Our DFT code, r²SCAN DFPT Γ-point phonons with their ground state (4 atoms, 1,323 k-points): 27 s on 16 vCPUs (AMD EPYC).", "pydefect, finite-size charge corrections, 13 runs: 2 to 4 s each on 4 vCPUs, summing to 32 s.", "Its runs, timed or not, include those on the perfect crystal, and any on an element, but not those behind its hull of competing phases."]}}